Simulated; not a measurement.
{"formula": "K3La(PO4)2", "space_group": "P2_1/m", "property": "effective masses", "method": {"name": "r²SCAN without spin–orbit coupling or phonons, as the bare bands' conductivity masses, averaged over each edge's carriers at 300 K", "program": "The DFT code and BoltzTraP2 26.3.1"}, "notes": ["A carrier's mass is the harmonic mean over directions.", "The distance to the next band is the least at one k-point, among the states within 0.1 eV of the edge.", "A density-of-states mass gives the effective density of states at 300 K, and can lie under the conductivity mass where a band isn't parabolic.", "Values are capped at 50 mₑ. A heavier mass is only rough, and the interpolation's noise can make it far too light.", "Coordinates of k are in the reciprocal axes of the conventional cell.", "The remaining notes are on the crystal's structure and ground state.", "The gap in r²SCAN is typically 20 to 30% too narrow, by our tests."], "caution": "Some of these results are doubtful; see the notes after them.", "values": {"electron_mass_mₑ": "over 50", "electron_masses_by_direction_mₑ": {"along b": "over 50", "at 4° from c": "over 50", "at 4° from the normal to the bc plane": "over 50"}, "electron_density_of_states_mass_mₑ": 36, "effective_density_of_conduction_states_at_300_K_per_cm3": 5.4e+21, "conduction_bottom_at": "zone-boundary point k = (0.5, 0, 0)", "distance_to_the_next_conduction_band_eV": 0.0, "hole_mass_mₑ": 12, "hole_masses_by_direction_mₑ": {"along a": 8.7, "along b": 11, "normal to the ab plane": 26}, "hole_density_of_states_mass_mₑ": 18, "effective_density_of_valence_states_at_300_K_per_cm3": 1.9e+21, "valence_top_at": "near k = (0, 0.43, 0.5)", "distance_to_the_next_valence_band_eV": 0.0}, "structure": {"cell": {"a": 7.483, "b": 5.66, "c": 9.66, "beta": 90.86}, "sites": [["K", "2e", 0.0095, 0.25, 0.1898], ["K", "2e", 0.3003, 0.25, 0.9165], ["K", "2e", 0.8614, 0.25, 0.5956], ["La", "2e", 0.5081, 0.25, 0.2931], ["P", "2e", 0.2971, 0.25, 0.5749], ["P", "2e", 0.7394, 0.25, 0.9153], ["O", "2e", 0.2149, 0.25, 0.4268], ["O", "2e", 0.5027, 0.25, 0.5609], ["O", "2e", 0.6827, 0.25, 0.0689], ["O", "2e", 0.9419, 0.25, 0.9013], ["O", "4f", 0.2376, 0.0268, 0.6536], ["O", "4f", 0.3403, 0.5275, 0.1566]], "relaxed_in": "r²SCAN", "starting_structure": "a calculated one from the Materials Project"}, "ground_state": {"method": "r²SCAN", "program": "dft", "energy_above_hull_meV_per_atom": 0, "magnetic_order": "none"}, "notes_on_the_results": {"notes": ["Electrons, whose edge lies at the zone-boundary point k = (0.5, 0, 0): 62 mₑ along b, 640 at 4° from c and 880 at 4° from the normal to the bc plane, with a harmonic mean of 160. Their density-of-states mass, with all bands and valleys, is 35.9 mₑ. At the edge's own wavevector, the next band lies 0.02 eV higher. Among the states within 0.1 eV of the edge, that vertical distance falls to zero.", "The valence band comes within 0.02 eV of its top at the zone-boundary point k = (0.5, 0, 0) too.", "HSE06 puts the conduction bottom at Γ, so the electrons' masses may differ from these."], "on_the_method": {"known_error": "We have no test on bands as narrow as its electrons' and holes', whose masses depend strongly on the functional, and whose real carriers often hop as small polarons."}}, "run_times": {"this_property": ["r²SCAN single point with band energies, 5 runs (28 atoms, 24 k-points): from 15 s (bands at 39 k-points) to 33 s (bands at 320 k-points) on 16 vCPUs (AMD EPYC), summing to 2.2 min.", "BoltzTraP2, band interpolation and Boltzmann transport (28 atoms, 20 bands, 391 irreducible k-points): 10 s on 4 vCPUs (AMD EPYC).", "Together these used 35 vCPU-minutes."]}}